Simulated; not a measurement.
{"formula": "K3InPa2Te6", "space_group": "C2/m", "property": "band gap", "method": {"name": "HSE06, without phonons or spin–orbit coupling", "program": "dft", "known_error": "We have no test on such magnets, and in our tests on four magnetic dioxides of actinides HSE06 missed the measured gap by 0.3 eV on average."}, "notes": ["Whether the gap is direct is judged in the zone of the magnetic cell, which is twice as large as the crystal's primitive cell and folds its bands.", "Spin–orbit coupling, which is left out, splits a partly filled f shell, and may change this gap markedly.", "The remaining notes are on the crystal's structure and ground state.", "Few compounds of Pa have been made, so a missing competing phase is likelier than usual.", "A partly filled 5f shell has several states in r²SCAN, and a calculation can end in one that is up to 0.1 eV per atom above the lowest, with another gap and another ranking of the magnetic orders.", "r²SCAN+rVV10 can choose the wrong magnetic order, or give one to a crystal that really has none."], "caution": "The crystal's structure or ground state is in some doubt; see the notes after the results.", "structure": {"cell": {"a": 20.594, "b": 4.578, "c": 9.75, "beta": 103.64}, "sites": [["K", "2a", 0, 0, 0], ["K", "4i", 0.3454, 0, 0.6602], ["In", "2c", 0, 0, 0.5], ["Pa", "4i", 0.3343, 0, 0.1658], ["Te", "4i", 0.1704, 0, 0.623], ["Te", "4i", 0.1751, 0, 0.0643], ["Te", "4i", 0.481, 0, 0.2478]], "relaxed_in": "r²SCAN+rVV10", "starting_structure": "a calculated one from the Alexandria database"}, "values": {"band_gap_eV": 0.83, "gap_type": "indirect", "least_direct_gap_eV": 1.1, "band_gap_with_spin_orbit_eV": null}, "ground_state": {"method": "r²SCAN+rVV10", "program": "dft", "energy_above_hull_meV_per_atom": 42, "band_gap_eV": 0.55, "band_gap_with_spin_orbit_eV": 0.52, "magnetic_order": "antiferromagnetic"}, "notes_on_the_results": {"notes": ["HSE06 with spin–orbit coupling isn't set up here for magnets. The change that the coupling makes in r²SCAN+rVV10 would leave a gap of 0.80 eV, but what it does to this partly filled shell there needn't hold in HSE06.", "The remaining notes are on the crystal's structure and ground state.", "The ground state's moments on protactinium are the spins alone, without the orbital moments that spin–orbit coupling brings. The real moments on protactinium, and their order, may be quite different, or they may vanish.", "The ground state's band edges weren't searched for again with spin–orbit coupling, so its gap with that may be too wide."]}, "run_times": {"this_property": ["HSE06 single point with band energies, 2 runs (24 atoms, 8 k-points, bands at 4 k-points, spin-polarised): 30 to 86 min each on 32 vCPUs (Intel Xeon).", "PBEsol+U single point, 2 runs (24 atoms, 4 k-points, spin-polarised): 32 s to 17 min each on 4 vCPUs (Intel Xeon).", "PBEsol+U search for the lowest filling of the orbitals (24 atoms, 4 k-points, spin-polarised, light settings): 16 min on 4 vCPUs (Intel Xeon).", "Together these used 64 vCPU-hours."]}}